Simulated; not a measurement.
{"formula": "Y4N2Te2S", "space_group": "C2/m", "property": "spin–orbit splittings at the band edges", "method": {"name": "r²SCAN with spin–orbit coupling", "program": "dft", "known_error": "In our tests on 11 semiconductors with no atom heavier than tellurium, r²SCAN's split-off energies were typically 5% under the measured ones (in Carrier and Wei, arXiv:cond-mat/0403409), while its gaps are usually too narrow, and its spin splittings have had only one test against measurement (Sakano et al., arXiv:1205.3005)."}, "notes": ["The bands, and so the gap, were made self-consistent with spin–orbit coupling, with no atom moved.", "The crystal has an inversion, which with time reversal keeps every level twofold, so no band's spins are split.", "Coordinates of k are in the reciprocal axes of the conventional cell."], "caution": "The crystal's structure or ground state is in some doubt; see the notes after the results.", "values": {"r²SCAN_gap_without_the_coupling_eV": 0.68, "r²SCAN_gap_with_the_coupling_eV": 0.65, "valence_top_at": "near k = (0.5, 0, 0.33)", "conduction_bottom_at": "zone-boundary point k = (1, 0, −0.5)", "valence_spin_splitting_meV": 0, "valence_spin_splitting_coefficient_α_eV_Å": 0, "conduction_spin_splitting_meV": 0, "conduction_spin_splitting_coefficient_α_eV_Å": 0}, "structure": {"cell": {"a": 15.262, "b": 3.979, "c": 7.216, "beta": 106.86}, "sites": [["Y", "4i", 0.2095, 0, 0.1488], ["Y", "4i", 0.454, 0, 0.2244], ["N", "4i", 0.3257, 0, 0.0124], ["Te", "4i", 0.1324, 0, 0.5354], ["S", "2a", 0, 0, 0]], "relaxed_in": "r²SCAN", "starting_structure": "a calculated one from the Alexandria database"}, "ground_state": {"method": "r²SCAN", "program": "dft", "energy_above_hull_meV_per_atom": 37, "magnetic_order": "none"}, "notes_on_the_results": {"notes": ["Without the coupling, neither edge is a threefold level that lies clear of the other bands, so no split-off energy is given.", "The remaining notes are on the crystal's structure and ground state.", "Without spin–orbit coupling, a narrow gap in r²SCAN of a compound of Sb, Te, Hg or Tl can be too wide as well as too narrow."]}, "run_times": {"this_property": ["r²SCAN+SOC single point with band energies (9 atoms, 80 k-points, with a search for the band edges over many further k-points): 12 s on 16 vCPUs (AMD EPYC)."]}}